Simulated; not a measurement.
{"formula": "Ti5Al2Sn", "space_group": "I4/mcm", "property": "relaxed structure and formation energy", "method": {"name": "r²SCAN", "program": "dft", "known_error": "On alloys and other crystals with few anions or none in our tests, it missed measured formation enthalpies by 0.05 eV per atom and volumes by 1.5% on average. Its competing phases and elements may have used any of our builds. Put on one zero, their energies agreed within 0.13 meV per atom in nine of ten, but about one magnetic run in fifty ended in another state."}, "notes": ["A learned potential took the relaxation's first steps, and DFT finished it. No distortion of lower symmetry was looked for, except any that an order of spins or orbitals brings, so the crystal may be unstable against one.", "The values with spin–orbit coupling rest on a further run, with no atom moved and the spins started along c. All the others leave it out.", "The hull is built from a list of measured and predicted phases of these elements, in the same method. Most of those were relaxed by a learned potential and then loosely by DFT, which in a few left the potential's cell as it was.", "In our tests the cohesive energies of 22 transition metals missed by 0.4 eV per atom on average, and a compound carries its elements' errors in proportion.", "The states at the Fermi level are averaged over about 0.1 eV.", "A label such as Ti1 counts that element's sites, in the structure's order.", "The formation energy is relative to ω-Ti (lower in r²SCAN than its usual form), fcc Al and grey Sn.", "r²SCAN puts grey tin, the reference for Sn, about 0.1 eV per atom too far below white tin, the metal (against the real difference in Mehl et al., arXiv:2010.07168). So a metal's formation energy can be about 0.1 eV too high for each Sn atom, as our fit to measured intermetallics also finds, with a wide scatter. That changes its energy above the hull only where elemental Sn is a competing phase.", "r²SCAN can give a metal moments that are too large, or that the real one lacks, and can choose the wrong order."], "caution": "Some of these results are doubtful; see the notes after them.", "values": {"formation_energy_eV_per_atom": -0.319, "energy_above_hull_meV_per_atom": 74, "cohesive_energy_eV_per_atom": 4.55, "band_gap_eV": 0.0, "states_at_fermi_level_per_eV_per_atom": 0.77, "unenhanced_sommerfeld_coefficient_mJ_per_K2_per_mol_of_atoms": 1.81, "density_g_per_cm3": 4.87, "volume_Å3_per_atom": 17.57, "magnetic_order": "ferrimagnetic", "kind_of_order_is_decided_in_this_method": false, "net_moment_μB_per_formula_unit": 2.11, "formation_energy_with_spin_orbit_eV_per_atom": -0.32, "band_gap_with_spin_orbit_eV": 0.0, "states_at_fermi_level_with_spin_orbit_per_eV_per_atom": 0.77, "dimensions_of_bonding": 3, "is_polar": false, "nearest_neighbours_Å": {"Ti–Al": 2.7, "Ti–Sn": 2.85}, "neighbours": {"Ti1": "4 Al at 2.73 Å, 2 Sn at 2.85 Å and 8 Ti at 3.18 Å", "Ti2": "3 Al (1 at 2.70 and 2 at 2.73 Å), 6 Ti at 2.83 to 3.18 Å and 2 Sn at 2.86 Å", "Al": "8 Ti (2 at 2.70 and 6 at 2.73 Å) and 1 Al at 2.71 Å", "Sn": "10 Ti (2 at 2.85 and 8 at 2.86 Å)"}, "shortest_distances_of_other_pairs_Å": {"Al–Sn": 3.95}, "lowest_mixture_of_other_formulas": [{"formula": "TiAl", "space_group": "P4/mmm", "share_of_atoms": 0.5, "formation_energy_eV_per_atom": -0.444, "structure_is_from": "the Materials Project"}, {"formula": "Ti3Sn", "space_group": "Pm-3n", "share_of_atoms": 0.5, "formation_energy_eV_per_atom": -0.344, "structure_is_by_analogy": true}], "energy_above_that_mixture_meV_per_atom": 74}, "structure": {"cell": {"a": 7.022, "c": 11.403}, "sites": [["Ti", "4c", 0, 0, 0], ["Ti", "16l", 0.1582, 0.6582, 0.155], ["Al", "8h", 0.3636, 0.8636, 0], ["Sn", "4a", 0, 0, 0.25]], "relaxed_in": "r²SCAN", "before_relaxation": {"source": "a calculated one from the Alexandria database", "space_group": "I4/mcm", "cell": {"a": 6.993, "c": 11.466}, "sites": [["Ti", "4c", 0, 0, 0], ["Ti", "16l", 0.1537, 0.6537, 0.1567], ["Al", "8h", 0.3613, 0.8613, 0], ["Sn", "4a", 0, 0, 0.25]]}}, "notes_on_the_results": {"notes": ["Another structure of this formula, one from Alexandria in space group I4/mmm, lies 62 meV per atom below the crystal. That structure has a formation energy of −0.381 eV per atom and 17.0 Å³ per atom, and is listed with 8 atoms in its primitive cell. On its own mesh of k-points, that structure's gap is zero in r²SCAN.", "The magnetic order is undecided, since the lowest states are too close to rank with confidence.", "In its magnetic order, a distortion strains the crystal by up to 0.6% and shifts atoms by up to 0.07 Å, which is averaged out in the structure that is given."]}, "run_times": {"relaxation_and_ground_state": ["The learned potential PET-MAD, first guess at the structure, which DFT may not use (16 atoms): 10 s on 4 vCPUs (AMD EPYC).", "r²SCAN single point, 8 runs (16 atoms): from 14 s (5×5×5 k-mesh, light settings) to 68 s (5×5×5 k-mesh, spin-polarised, light settings) on 4 vCPUs (Intel Xeon), summing to 5.3 min.", "r²SCAN single point, 58 runs (spin-polarised): from 9 s to 2.2 min (both of those: 16 atoms, 5×5×5 k-mesh, light settings) on 16 vCPUs (Intel Xeon), summing to 45 min.", "r²SCAN relaxation, 3 runs (16 atoms, 128 k-points, spin-polarised): from 31 s (6 steps) to 74 s (7 steps) on 16 vCPUs (Intel Xeon), summing to 3.0 min.", "r²SCAN single point, 6 runs (16 atoms, 5×5×5 k-mesh, spin-polarised, light settings): 37 s to 6.4 min each on 16 vCPUs (Intel Xeon), summing to 18 min.", "r²SCAN single point with band energies (16 atoms, 300 k-points, bands at 258 k-points, spin-polarised): 2.0 min on 16 vCPUs (Intel Xeon).", "r²SCAN single point with density of states (16 atoms, 4×4×4 k-mesh, 8×8×8 k-mesh for the density of states, spin-polarised): 33 s on 16 vCPUs (Intel Xeon).", "r²SCAN+SOC single point with density of states (16 atoms, 4×4×4 k-mesh, 8×8×8 k-mesh for the density of states): 1.8 min on 16 vCPUs (Intel Xeon).", "Together these used 19 vCPU-hours."]}}